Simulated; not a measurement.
{"formula": "IrZnSn4", "space_group": "C2/m", "property": "Bader charges", "method": {"name": "r²SCAN, with Bader's analysis of the density", "program": "our DFT code", "known_error": "In our tests on over 100 crystals, our DFT code's and VASP's mean charges of an element differed by 0.01 e in the median, and by about 0.3 e at most, in perchlorates, where our DFT code's match a calculation with all the electrons."}, "notes": ["Sites are numbered by element in the order of the structure's list, and are given only where an element's atoms differ by 0.05 e or more.", "A Bader charge is not an oxidation state: in a salt it's usually smaller, and in an alloy it also counts how the atoms share the space.", "Our own script averages the atoms' charges, and gives any maximum of the density on a bond between two like atoms of a non-metal or metalloid to those atoms.", "Electrons between the atoms, as in an electride, count as an atom's unless the density has a maximum there.", "The values leave out spin–orbit coupling.", "The remaining notes are on the crystal's structure and ground state.", "r²SCAN puts grey tin, the reference for Sn, about 0.1 eV per atom too far below white tin, the metal (against the real difference in Mehl et al., arXiv:2010.07168). So a metal's formation energy can be about 0.1 eV too high for each Sn atom, as our fit to measured intermetallics also finds, with a wide scatter. That changes its energy above the hull only where elemental Sn is a competing phase."], "structure": {"cell": {"a": 9.598, "b": 9.554, "c": 7.092, "beta": 127.31}, "sites": [["Ir", "4g", 0, 0.2471, 0], ["Zn", "4f", 0.25, 0.25, 0.5], ["Sn", "4i", 0.0059, 0, 0.2243], ["Sn", "4i", 0.3017, 0, 0.7655], ["Sn", "8j", 0.1404, 0.3436, 0.772]], "relaxed_in": "r²SCAN", "starting_structure": "a calculated one from the Alexandria database"}, "values": {"mean_charges_e": {"Ir": -1.23, "Zn": 0.26, "Sn": 0.24}, "charges_of_unlike_sites_e": {"Sn1": 0.27, "Sn2": 0.21, "Sn3": 0.25}, "mean_basin_volumes_Å3": {"Ir": 22.6, "Zn": 15.1, "Sn": 22.9}}, "ground_state": {"method": "r²SCAN", "program": "our DFT code", "energy_above_hull_meV_per_atom": 144, "magnetic_order": "none"}, "run_times": {"this_property": ["Our DFT code, r²SCAN single point with Bader charges (12 atoms, 360 k-points): 18 s on 16 vCPUs (AMD EPYC)."]}}